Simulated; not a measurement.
{"material": "Hf₄CuSi₄ on GaP(001)", "family": "metallic compounds on III–V and II–VI semiconductors", "design": {"semiconductor": "GaP", "face": "(001)", "contact": "Hf4CuSi4"}, "name": "Hf₄CuSi₄ on GaP(001)", "semiconductor": "GaP", "semiconductor_face": "(001)", "contact": "Hf4CuSi4", "contact_structure": "relaxed from COD 7213544", "contact_space_group": "C2/m", "spin": "none, so any magnetic order is left out", "terminating_element": null, "segregated_element": null, "method": "Periodic cells of alternating semiconductor and contact, each with two interfaces and its own orientation of the contact, which takes the strain. The learned potential PET-MAD chose each cell's endings and arrangement. Our DFT code then relaxed all but the semiconductor's middle in r²SCAN (PAW, 480 eV). A barrier joins r²SCAN's Fermi level to the bulk's HSE06 band edges through the electrostatic potential in that middle, with spin–orbit coupling in the valence edge. It and the interface energy are means of the cell's two interfaces. The interface energy is against the bulk semiconductor and the strained contact, whose strain energy is the learned potential's, at the chemical potentials given, which are in the middle of any range that is left free, and against the pure element for any added atoms. That with no reservoir has each cell at the potentials that favour it least, of those that the two crystals allow. A relaxation has settled once its forces are under 0.12 eV/Å and the next step promises under 0.03 eV, or once they are under 0.35 eV/Å and two steps have gained under 0.03 eV.", "check_against_measurements": {"summary": "This method failed its comparison with measurements on such contacts. Against 47 published barriers of cleanly laid contacts on III–V crystals, nearly all pure metals and two on an antimony-covered face, it was 0.30 eV off (root mean square), and 0.19 eV too low on average. The difference between two contacts on one crystal was 0.22 eV off, which is worse than the 0.17 eV of predicting none, though the difference between two semiconductors under one metal did beat that. These compounds, the ordered alloys and interface energies are unchecked. So these values are this method's, and aren't known to be a real contact's.", "properties": {}}, "notes": ["every interface is clean and at 0 K; the search lets the outer 3 to 4 Å of each crystal mix, which for a reactive metal can take up most or all of the contact, as that may be only 11 Å thick", "the search is short and can miss the lowest arrangement, and the barriers have no image lowering or band bending", "the k-mesh is shifted to leave out the zone's centre, so states at a band's very edge aren't sampled; a negative barrier means that the Fermi level lies in the band, and its size is rough", "VASP supplied the band edges' small steps from the k-mesh to the true extrema, and the spin–orbit shift"], "caution": "Some of these results are doubtful; see the notes after them.", "electron_barrier_eV": 0.98, "hole_barrier_eV": 1.25, "hse06_band_gap_eV": 2.23, "interface_energy_J_per_m2": 0.38, "interface_energy_with_no_reservoir_J_per_m2": 2.13, "values_are": "means over the cells", "cells_without_a_result": 0, "barrier_standard_error_eV": 0.41, "barrier_standard_error_is": "from the difference between a cell's two interfaces", "chemical_potentials_against_the_elements_eV": {"Ga": -0.53, "P": -0.53, "Hf": -0.6, "Cu": -2.38, "Si": -0.6}, "cells": [{"contact_face": "(001)", "contact_strains_percent": [4.9, -6.1], "area_angstrom2": 89.1, "formula": "Cu5Ga48Hf44P51Si38", "electron_barrier_eV": 0.98, "hole_barrier_eV": 1.25, "interface_energy_J_per_m2": 0.38, "rough_electron_barriers_at_the_semiconductors_upper_and_lower_faces_from_the_field_in_its_middle_eV": [1.39, 0.57], "depth_of_the_deepest_atom_whose_bonding_differs_from_the_bulks_angstrom": 4.2, "k_mesh": [4, 2, 1], "largest_force_eV_per_angstrom": 0.117, "relaxation_settled": true, "thickest_mixed_layer_angstrom": 1.7, "contact_atoms": 87, "contact_atoms_over_3.6_angstrom_from_the_semiconductors": 52, "structure_from_the_learned_potential": {"lattice_angstrom": [[7.707, 0.0, 0.0], [0.0, 11.561, 0.0], [0.48, -0.951, 38.564]], "species": ["Hf", "Hf", "Si", "Hf", "Si", "Si", "Si", "Hf", "Hf", "Si", "Hf", "Hf", "Hf", "Hf", "Hf", "Si", "Si", "Si", "Si", "Si", "P", "P", "P", "Hf", "Ga", "Hf", "Ga", "Ga", "Ga", "Ga", "Ga", "P", "P", "P", "P", "P", "P", "Ga", "Ga", "Ga", "Ga", "Ga", "Ga", "P", "P", "P", "P", "P", "P", "Ga", "Ga", "Ga", "Ga", "Ga", "Ga", "P", "P", "P", "P", "P", "P", "Ga", "Ga", "Ga", "Ga", "Ga", "Ga", "P", "P", "P", "P", "P", "P", "Ga", "Ga", "Ga", "Ga", "Ga", "Ga", "P", "P", "P", "P", "P", "P", "Ga", "Ga", "Ga", "Ga", "Ga", "Ga", "P", "P", "P", "P", "P", "P", "Ga", "Ga", "Ga", "Ga", "Ga", "Ga", "P", "P", "P", "P", "P", "P", "Ga", "Ga", "Ga", "Ga", "Ga", "Ga", "P", "Hf", "P", "P", "Hf", "P", "P", "Si", "Hf", "Hf", "Hf", "P", "Si", "Hf", "Si", "Hf", "Si", "Hf", "Si", "Hf", "Si", "Si", "Si", "Hf", "Hf", "Hf", "Si", "Si", "Si", "Si", "Si", "Hf", "Hf", "Hf", "Hf", "Hf", "Hf", "Hf", "Hf", "Hf", "Hf", "Si", "Si", "Si", "Si", "Si", "Cu", "Cu", "Cu", "Cu", "Cu", "Si", "Si", "Si", "Si", "Si", "Hf", "Hf", "Hf", "Hf", "Hf", "Hf", "Hf", "Hf", "Hf", "Hf", "Si", "Si", "Si", "Si", "Si"], "cartesian_positions_angstrom": [[2.134, 3.723, -13.493], [5.241, 1.475, -13.468], [3.448, 11.115, -13.463], [6.762, 6.07, -13.424], [4.924, 4.21, -13.454], [0.358, 1.853, -13.433], [6.574, 8.812, -13.412], [0.705, 10.642, -13.393], [3.676, 8.387, -13.369], [1.908, 6.465, -13.396], [5.326, 10.451, -11.684], [6.828, 3.512, -11.694], [2.35, 1.18, -11.593], [3.853, 5.86, -11.507], [0.771, 8.007, -11.558], [5.653, 7.788, -11.507], [7.323, 0.598, -11.522], [3.882, 3.3, -11.484], [1.241, 5.183, -11.461], [2.548, 10.051, -11.324], [4.917, 1.37, -10.795], [6.982, 5.937, -10.626], [0.231, 2.042, -9.921], [3.789, 8.3, -9.655], [6.385, 9.629, -9.166], [3.82, 11.268, -9.138], [2.382, 5.685, -9.115], [1.292, 9.537, -8.939], [5.287, 5.719, -8.913], [2.305, 1.965, -8.799], [5.972, 1.889, -8.641], [5.715, 7.724, -7.643], [1.978, 7.594, -7.593], [1.986, 3.911, -7.543], [1.859, 11.507, -7.461], [5.78, 11.459, -7.407], [5.758, 3.89, -7.49], [3.815, -0.012, -6.038], [3.849, 3.864, -6.102], [3.855, 7.72, -6.125], [-0.013, -0.001, -6.038], [0.031, 3.879, -6.159], [-0.017, 7.696, -6.209], [3.854, 1.927, -4.769], [3.854, 5.781, -4.769], [3.854, 9.634, -4.769], [0.0, 1.927, -4.769], [0.0, 5.781, -4.769], [0.0, 9.634, -4.769], [5.781, 9.634, -3.406], [5.781, 1.927, -3.406], [5.781, 5.781, -3.406], [1.927, 9.634, -3.406], [1.927, 1.927, -3.406], [1.927, 5.781, -3.406], [5.781, 0.0, -2.044], [5.781, 3.854, -2.044], [5.781, 7.708, -2.044], [1.927, 0.0, -2.044], [1.927, 3.854, -2.044], [1.927, 7.708, -2.044], [0.0, 7.708, -0.681], [0.0, 0.0, -0.681], [0.0, 3.854, -0.681], [3.854, 7.708, -0.681], [3.854, 0.0, -0.681], [3.854, 3.854, -0.681], [0.0, 9.634, 0.681], [0.0, 1.927, 0.681], [0.0, 5.781, 0.681], [3.854, 9.634, 0.681], [3.854, 1.927, 0.681], [3.854, 5.781, 0.681], [1.927, 5.781, 2.044], [1.927, 9.634, 2.044], [1.927, 1.927, 2.044], [5.781, 5.781, 2.044], [5.781, 9.634, 2.044], [5.781, 1.927, 2.044], [1.927, 7.708, 3.406], [1.927, 0.0, 3.406], [1.927, 3.854, 3.406], [5.781, 7.708, 3.406], [5.781, 0.0, 3.406], [5.781, 3.854, 3.406], [3.854, 3.854, 4.769], [3.854, 7.708, 4.769], [3.854, 0.0, 4.769], [7.708, 3.854, 4.769], [7.708, 7.708, 4.769], [7.708, 0.0, 4.769], [3.906, 5.745, 6.11], [3.891, 9.637, 6.147], [3.796, 1.937, 6.124], [7.704, 5.766, 6.193], [7.671, 9.636, 6.107], [7.685, 1.956, 6.126], [1.891, 9.742, 7.399], [2.008, 5.697, 7.456], [5.734, 1.954, 7.443], [1.876, 1.949, 7.521], [5.821, 9.62, 7.571], [5.75, 5.697, 7.592], [2.169, 7.779, 8.607], [5.774, 0.043, 8.822], [1.862, 0.027, 8.855], [5.921, 7.634, 8.977], [5.616, 3.754, 8.973], [1.855, 3.866, 9.032], [0.564, 7.0, 9.996], [3.828, 0.49, 10.072], [3.877, 8.274, 10.121], [7.646, 0.575, 10.113], [7.479, 3.058, 10.221], [3.815, 2.981, 10.447], [4.103, 10.181, 11.516], [1.493, 4.708, 11.537], [0.131, 8.742, 11.596], [3.412, 6.421, 11.605], [6.174, 6.812, 11.636], [0.105, 0.07, 12.474], [5.007, 2.118, 12.637], [2.575, 2.901, 13.103], [7.502, 2.524, 13.227], [2.982, 0.232, 13.228], [6.026, 9.582, 13.243], [7.274, 5.227, 13.269], [1.244, 9.807, 13.296], [4.485, 4.752, 13.327], [4.216, 7.666, 13.36], [1.368, 7.142, 13.407], [4.863, 11.131, 15.095], [1.503, 4.555, 15.107], [1.772, 1.828, 15.125], [6.155, 6.855, 15.153], [0.178, 8.787, 15.188], [3.327, 6.414, 15.188], [6.394, 4.117, 15.206], [4.553, 2.274, 15.19], [3.029, 9.209, 15.208], [7.681, 11.51, 15.2], [2.666, 2.978, 17.012], [5.758, 0.656, 17.0], [4.245, 7.584, 17.022], [7.328, 5.278, 17.022], [1.138, 9.911, 17.032], [4.486, 4.837, 17.053], [7.561, 2.529, 17.027], [5.995, 9.486, 17.049], [1.405, 7.158, 17.049], [2.931, 0.229, 17.038], [7.669, 11.501, 18.854], [3.053, 9.184, 18.85], [1.511, 4.56, 18.856], [4.591, 2.249, 18.844], [6.143, 6.868, 18.855], [1.8, 1.91, 18.943], [4.881, 11.167, 18.953], [3.343, 6.537, 18.949], [6.429, 4.221, 18.95], [0.255, 8.85, 18.953], [7.468, 2.523, 20.151], [2.837, 0.21, 20.15], [1.296, 7.148, 20.15], [4.377, 4.836, 20.148], [5.927, 9.458, 20.154], [2.33, 5.45, 21.347], [5.419, 3.14, 21.332], [3.884, 10.068, 21.338], [6.965, 7.758, 21.36], [0.792, 0.817, 21.351], [4.174, 7.421, 21.438], [7.242, 5.118, 21.448], [5.714, 0.487, 21.442], [1.093, 9.729, 21.446], [2.614, 2.804, 21.436], [7.361, 2.518, 23.246], [2.756, 0.192, 23.236], [1.217, 7.13, 23.266], [4.27, 4.846, 23.244], [5.834, 9.452, 23.249], [1.439, 4.405, 23.278], [4.524, 2.092, 23.243], [3.013, 9.003, 23.271], [6.065, 6.721, 23.3], [7.634, 11.311, 23.287]]}, "structure_relaxed_in_r2scan": {"lattice_angstrom": [[7.707, 0.0, 0.0], [0.0, 11.561, 0.0], [0.466, -0.994, 38.595]], "species": ["Hf", "Hf", "Si", "Hf", "Si", "Si", "Si", "Hf", "Hf", "Si", "Hf", "Hf", "Hf", "Hf", "Hf", "Si", "Si", "Si", "Si", "Si", "P", "P", "P", "Hf", "Ga", "Hf", "Ga", "Ga", "Ga", "Ga", "Ga", "P", "P", "P", "P", "P", "P", "Ga", "Ga", "Ga", "Ga", "Ga", "Ga", "P", "P", "P", "P", "P", "P", "Ga", "Ga", "Ga", "Ga", "Ga", "Ga", "P", "P", "P", "P", "P", "P", "Ga", "Ga", "Ga", "Ga", "Ga", "Ga", "P", "P", "P", "P", "P", "P", "Ga", "Ga", "Ga", "Ga", "Ga", "Ga", "P", "P", "P", "P", "P", "P", "Ga", "Ga", "Ga", "Ga", "Ga", "Ga", "P", "P", "P", "P", "P", "P", "Ga", "Ga", "Ga", "Ga", "Ga", "Ga", "P", "P", "P", "P", "P", "P", "Ga", "Ga", "Ga", "Ga", "Ga", "Ga", "P", "Hf", "P", "P", "Hf", "P", "P", "Si", "Hf", "Hf", "Hf", "P", "Si", "Hf", "Si", "Hf", "Si", "Hf", "Si", "Hf", "Si", "Si", "Si", "Hf", "Hf", "Hf", "Si", "Si", "Si", "Si", "Si", "Hf", "Hf", "Hf", "Hf", "Hf", "Hf", "Hf", "Hf", "Hf", "Hf", "Si", "Si", "Si", "Si", "Si", "Cu", "Cu", "Cu", "Cu", "Cu", "Si", "Si", "Si", "Si", "Si", "Hf", "Hf", "Hf", "Hf", "Hf", "Hf", "Hf", "Hf", "Hf", "Hf", "Si", "Si", "Si", "Si", "Si"], "cartesian_positions_angstrom": [[2.112, 3.753, -13.483], [5.256, 1.462, -13.441], [3.432, 11.117, -13.443], [6.757, 6.063, -13.411], [4.919, 4.193, -13.43], [0.338, 1.879, -13.426], [6.566, 8.816, -13.427], [0.679, 10.668, -13.392], [3.669, 8.395, -13.374], [1.88, 6.482, -13.376], [5.303, 10.402, -11.66], [6.834, 3.532, -11.667], [2.33, 1.186, -11.597], [3.837, 5.859, -11.506], [0.719, 8.025, -11.574], [5.627, 7.777, -11.526], [7.3, 0.532, -11.487], [3.835, 3.3, -11.442], [1.289, 5.129, -11.373], [2.505, 10.068, -11.33], [4.864, 1.338, -10.84], [7.005, 5.958, -10.716], [0.169, 1.993, -9.893], [3.756, 8.302, -9.641], [6.385, 9.671, -9.13], [3.814, 11.254, -9.134], [2.465, 5.638, -9.119], [1.332, 9.583, -8.943], [5.314, 5.767, -8.959], [2.302, 1.972, -8.831], [5.848, 1.908, -8.678], [5.76, 7.738, -7.633], [1.964, 7.599, -7.625], [1.986, 3.899, -7.542], [1.874, 11.526, -7.442], [5.789, 11.46, -7.403], [5.745, 3.921, -7.509], [3.816, -0.021, -6.052], [3.853, 3.861, -6.117], [3.853, 7.727, -6.164], [-0.009, 0.004, -6.054], [0.018, 3.88, -6.184], [-0.005, 7.685, -6.205], [3.854, 1.927, -4.769], [3.854, 5.781, -4.769], [3.854, 9.634, -4.769], [0.0, 1.927, -4.769], [0.0, 5.781, -4.769], [0.0, 9.634, -4.769], [5.781, 9.634, -3.406], [5.781, 1.927, -3.406], [5.781, 5.781, -3.406], [1.927, 9.634, -3.406], [1.927, 1.927, -3.406], [1.927, 5.781, -3.406], [5.781, 0.0, -2.044], [5.781, 3.854, -2.044], [5.781, 7.708, -2.044], [1.927, 0.0, -2.044], [1.927, 3.854, -2.044], [1.927, 7.708, -2.044], [0.0, 7.708, -0.681], [0.0, 0.0, -0.681], [0.0, 3.854, -0.681], [3.854, 7.708, -0.681], [3.854, 0.0, -0.681], [3.854, 3.854, -0.681], [0.0, 9.634, 0.681], [0.0, 1.927, 0.681], [0.0, 5.781, 0.681], [3.854, 9.634, 0.681], [3.854, 1.927, 0.681], [3.854, 5.781, 0.681], [1.927, 5.781, 2.044], [1.927, 9.634, 2.044], [1.927, 1.927, 2.044], [5.781, 5.781, 2.044], [5.781, 9.634, 2.044], [5.781, 1.927, 2.044], [1.927, 7.708, 3.406], [1.927, 0.0, 3.406], [1.927, 3.854, 3.406], [5.781, 7.708, 3.406], [5.781, 0.0, 3.406], [5.781, 3.854, 3.406], [3.854, 3.854, 4.769], [3.854, 7.708, 4.769], [3.854, 0.0, 4.769], [7.708, 3.854, 4.769], [7.708, 7.708, 4.769], [7.708, 0.0, 4.769], [3.909, 5.75, 6.108], [3.887, 9.64, 6.128], [3.793, 1.933, 6.115], [7.684, 5.769, 6.181], [7.667, 9.638, 6.096], [7.688, 1.954, 6.122], [1.89, 9.731, 7.385], [1.998, 5.689, 7.44], [5.729, 1.949, 7.443], [1.878, 1.957, 7.54], [5.811, 9.633, 7.558], [5.734, 5.708, 7.619], [2.158, 7.762, 8.574], [5.756, 0.038, 8.813], [1.844, 0.002, 8.836], [5.914, 7.671, 8.957], [5.6, 3.745, 8.98], [1.827, 3.88, 9.007], [0.558, 6.961, 9.961], [3.799, 0.482, 10.06], [3.863, 8.279, 10.112], [7.645, 0.639, 10.085], [7.46, 3.101, 10.268], [3.793, 2.97, 10.456], [4.132, 10.197, 11.513], [1.511, 4.677, 11.575], [0.177, 8.726, 11.6], [3.407, 6.447, 11.625], [6.207, 6.807, 11.629], [0.115, 0.107, 12.491], [5.094, 2.162, 12.638], [2.626, 2.926, 13.159], [7.55, 2.583, 13.29], [3.02, 0.257, 13.209], [6.073, 9.604, 13.229], [7.302, 5.285, 13.312], [1.319, 9.834, 13.241], [4.541, 4.778, 13.33], [4.27, 7.698, 13.367], [1.394, 7.164, 13.416], [4.859, 11.124, 15.111], [1.51, 4.568, 15.122], [1.778, 1.818, 15.148], [6.173, 6.876, 15.178], [0.194, 8.801, 15.19], [3.35, 6.425, 15.184], [6.406, 4.133, 15.23], [4.581, 2.267, 15.192], [3.047, 9.219, 15.189], [7.682, 11.498, 15.18], [2.679, 2.981, 17.031], [5.781, 0.656, 17.012], [4.257, 7.601, 17.047], [7.345, 5.3, 17.058], [1.162, 9.929, 17.051], [4.487, 4.853, 17.068], [7.574, 2.534, 17.048], [6.015, 9.491, 17.061], [1.42, 7.176, 17.038], [2.946, 0.238, 17.052], [7.676, 11.492, 18.877], [3.061, 9.177, 18.874], [1.531, 4.554, 18.866], [4.607, 2.241, 18.847], [6.145, 6.865, 18.877], [1.796, 1.904, 18.964], [4.877, 11.158, 18.962], [3.342, 6.532, 18.968], [6.422, 4.22, 18.969], [0.255, 8.843, 18.967], [7.463, 2.514, 20.151], [2.838, 0.209, 20.166], [1.293, 7.14, 20.161], [4.37, 4.823, 20.164], [5.919, 9.448, 20.156], [2.328, 5.442, 21.358], [5.411, 3.126, 21.36], [3.88, 10.058, 21.359], [6.956, 7.746, 21.372], [0.786, 0.806, 21.366], [4.158, 7.41, 21.461], [7.231, 5.102, 21.453], [5.699, 0.476, 21.447], [1.081, 9.717, 21.463], [2.598, 2.795, 21.46], [7.344, 2.493, 23.257], [2.726, 0.166, 23.274], [1.19, 7.102, 23.284], [4.228, 4.808, 23.288], [5.813, 9.41, 23.276], [1.417, 4.385, 23.288], [4.516, 2.047, 23.268], [2.99, 8.974, 23.29], [6.047, 6.67, 23.308], [7.603, 11.282, 23.297]]}}], "notes_on_the_results": {"notes": ["in its cell the two crystals have mixed, so the interface isn't abrupt: the barrier there is that of the mixed layer found, and not of the contact's own crystal and face, and the interface energy includes the heat of that reaction, as far as this thin cell and short search let it go", "the search could add or remove atoms at the chemical potentials given, as if from a reservoir, and the interface energy includes what that gained; had the two crystals been their only source, with pure elements left over, the same cells would give 2.13 J/m², or less if those elements reacted in turn"]}, "run_times": ["structure search with the learned potential PET-MAD (186 atoms): 891 s on 16 vCPUs (AMD EPYC).", "r²SCAN relaxation in our DFT code (186 atoms): 388 s on 16 vCPUs (Intel Xeon).", "r²SCAN single point in our DFT code (186 atoms): 4,695 s on 16 vCPUs (Intel Xeon)."]}